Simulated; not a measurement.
{"formula": "Zr2Ti3Nb2", "space_group": "C2/m", "property": "relaxed structure and formation energy", "method": {"name": "r²SCAN", "program": "dft", "known_error": "On alloys and other crystals with few anions or none in our tests, it missed measured formation enthalpies by 0.05 eV per atom and volumes by 1.5% on average. Its competing phases and elements may have used any of our builds. Put on one zero, their energies agreed within 0.13 meV per atom in nine of ten, but about one magnetic run in fifty ended in another state."}, "notes": ["The hull is built from a list of measured and predicted phases of these elements, in the same method. Most of those were relaxed by a learned potential and then loosely by DFT, which in a few left the potential's cell as it was.", "In our tests the cohesive energies of 22 transition metals missed by 0.4 eV per atom on average, and a compound carries its elements' errors in proportion.", "The states at the Fermi level are averaged over about 0.1 eV.", "A label such as Ti1 counts that element's sites, in the structure's order.", "The formation energy is relative to ω-Zr (lower in r²SCAN than its usual form), ω-Ti (lower in r²SCAN than its usual form) and bcc Nb.", "Our list of phases has no other structure of this formula, so none was compared.", "r²SCAN can give a metal moments that are too large, or that the real one lacks, and can choose the wrong order."], "values": {"formation_energy_eV_per_atom": 0.11, "energy_above_hull_meV_per_atom": 110, "cohesive_energy_eV_per_atom": 5.36, "band_gap_eV": 0.0, "states_at_fermi_level_per_eV_per_atom": 1.19, "unenhanced_sommerfeld_coefficient_mJ_per_K2_per_mol_of_atoms": 2.8, "density_g_per_cm3": 6.33, "volume_Å3_per_atom": 19.17, "magnetic_order": "ferromagnetic", "kind_of_order_is_decided_in_this_method": true, "net_moment_μB_per_formula_unit": 1.5, "dimensions_of_bonding": 3, "is_polar": false, "nearest_neighbours_Å": {"Ti–Nb": 2.72, "Ti–Ti": 2.79, "Zr–Nb": 2.86}, "neighbours": {"Zr": "4 Nb (2 at 2.86, 1 at 2.89 and 1 at 2.90 Å), 8 Ti at 2.89 to 3.31 Å and 1 Zr at 3.13 Å", "Ti1": "2 Ti at 2.80 Å, 6 Nb (4 at 2.92 and 2 at 3.20 Å) and 6 Zr at 3.31 Å", "Ti2": "4 Nb (1 at 2.72, 2 at 3.14 and 1 at 3.51 Å), 4 Ti (1 at 2.79, 1 at 2.80 and 2 at 3.08 Å) and 5 Zr (1 at 2.89, 2 at 3.03 and 2 at 3.28 Å)", "Nb": "7 Ti at 2.72 to 3.51 Å, 4 Zr (2 at 2.86, 1 at 2.89 and 1 at 2.90 Å) and 1 Nb at 3.45 Å"}, "lowest_mixture_of_other_formulas": [{"formula": "Ti", "share_of_atoms": 0.429}, {"formula": "Nb", "share_of_atoms": 0.286}, {"formula": "Zr", "share_of_atoms": 0.286}], "energy_above_that_mixture_meV_per_atom": 110}, "structure": {"cell": {"a": 8.604, "b": 4.72, "c": 7.041, "beta": 110.16}, "sites": [["Zr", "4i", 0.4, 0, 0.2673], ["Ti", "2a", 0, 0, 0], ["Ti", "4i", 0.1298, 0, 0.4235], ["Nb", "4i", 0.3, 0, 0.8292]], "relaxed_in": "r²SCAN", "before_relaxation": {"source": "a calculated one from the Alexandria database", "space_group": "C2/m", "cell": {"a": 8.806, "b": 4.581, "c": 7.052, "beta": 109.16}, "sites": [["Zr", "4i", 0.3975, 0, 0.2776], ["Ti", "2a", 0, 0, 0], ["Ti", "4i", 0.1275, 0, 0.4231], ["Nb", "4i", 0.3095, 0, 0.8288]]}}, "notes_on_the_results": {"notes": ["DFT reaches this structure both by itself and after a learned potential has taken the relaxation's first steps. No distortion of lower symmetry was looked for, except any that an order of spins or orbitals brings, so the crystal may be unstable against one."]}, "run_times": {"relaxation_and_ground_state": ["The learned potential PET-MAD, first guess at the structure, which DFT may not use (7 atoms): 13 s on 4 vCPUs (AMD EPYC).", "r²SCAN single point, 11 runs: from 7 s (7 atoms, 240 k-points, light settings) to 62 s (7 atoms, 240 k-points, spin-polarised, light settings) on 4 vCPUs, summing to 4.5 min.", "r²SCAN single point, 21 runs (spin-polarised): from 7 s (14 atoms, 120 k-points, light settings) to 90 s (28 atoms, 72 k-points, light settings) on 16 vCPUs, summing to 8.3 min.", "r²SCAN relaxation, 5 runs (spin-polarised): from 8 s (7 atoms, 108 k-points, 5 steps) to 86 s (14 atoms, 144 k-points, 9 steps) on 16 vCPUs, summing to 4.0 min.", "r²SCAN single point (14 atoms, 120 k-points, spin-polarised, light settings): 22 s on 16 vCPUs (AMD EPYC).", "r²SCAN single point with band energies (7 atoms, 756 k-points, bands at 444 k-points, spin-polarised): 20 s on 16 vCPUs (AMD EPYC).", "Together these used 3.8 vCPU-hours."]}}